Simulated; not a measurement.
{"film": "RuAl", "face": "RuAl(100)", "precursor": "Ru(Me-amd)2(CO)2", "co_reactants": ["Al(CH3CH(CH2)CH3)3"], "abbreviations": {"CH3CH(CH2)CH3": "isobutyl, C4H9", "tmm": "trimethylenemethane, C4H6", "HMe-amd": "N,N'-dimethylacetamidine, C4H10N2", "Me-amd": "N,N'-dimethylacetamidinate, C4H9N2"}, "about": "A calculated cycle of thermal atomic layer deposition (ALD), in growth on one face of the film itself, so it says nothing of nucleation on another material. Its values are calculated, and use a measurement only where they say so. The precursor and the process may never have been tried, and volatility wasn't calculated. * marks an adsorbed species, (g) a gas and (s) a solid. Formulas show which atoms are joined, and no multiple bonds.", "caveat": "In rev-vdW-DF2's tests of this slab with Cl, CO and an adatom, a finer k-mesh than the energies' moved an energy of adsorption by up to 0.02 eV (0.9%), a wider cell (where the site was the same) by 0.02 eV (0.9%), and more held layers by 0.02 eV (1.2%), where the percentages are of those energies' mean size.", "series": ["Thermal ALD on RuAl(100) with Al(CH3CH(CH2)CH3)3, in which the metal's precursor changes", "Thermal ALD on RuAl(100) from Ru(Me-amd)2(CO)2, in which the co-reactant changes", "Thermal ALD from Ru(Me-amd)2(CO)2 and Al(CH3CH(CH2)CH3)3, in which the film or its face changes"], "conditions": "Ru(Me-amd)2(CO)2 at 10 Pa for 2 s, then Al(CH3CH(CH2)CH3)3 at 100 Pa for 10 s, each followed by 5 s in vacuum.", "method": {"slab": "The slab was cut from the crystal at rev-vdW-DF2's lattice (a = 2.993 Å), and is 8.8 Å thick, with its lowest 57% of atoms held and Al outermost. In rev-vdW-DF2 it had the lowest surface energy of 8 endings of 5 low-index faces that aren't polar, each in its smallest cell, at chemical potentials midway between those of the film's equilibria with its two neighbouring solids.", "dft": "Plane-wave PAW DFT in our DFT code. Each adsorbed fragment and each step was calculated alone on a slab about 11 to 14 Å wide. Learned potentials proposed poses and paths, and rev-vdW-DF2 gave the structures and the adsorbates' harmonic vibrations. r²SCAN+rVV10, optB88-vdW and RPBE are single points on those. optB88-vdW is close kin to rev-vdW-DF2, so their agreement shows little. RPBE has no dispersion, and can leave a molecule unbound on those structures, which acts as a false barrier to its landing, so its kinetics means little for bulky precursors.", "network": "The steps were listed by rule: the loss of each ligand, the scissions of small fragments, chosen transfers of H and of ligands, and the ways to volatile products. A step outside that list may be faster. A metal complex or silane that any of our cycles doses is taken only in the pose in which it lands, even where a step makes it on the face. Some have a form that is lower by 0.2 to about 2 eV, so such a step can be far too slow. A larger ligand breaks down only by the one or two routes that a rough search with the learned potential PET-MAD found easiest, and takes H in one order. That choice matters: for one Ru precursor, adding other cycles' carbon fragments cut the growth 7 to 600 times, and the precursor's own deposition thousands of times. The co-reactant by itself runs on all this cycle's steps, which depend on the precursor's ligands, so its own deposit, and whether growth counts as self-limited, can differ greatly between cycles on one face.", "rates": "Harmonic transition-state theory, on the adsorbates' own modes less a saddle's lowest, with those under 50 cm⁻¹ raised to that, and ideal gases with their full entropy. There's no tunnelling, and equivalent paths count once. Diffusion and a molecule's landing in its adsorbed state are assumed to have no barrier. An atom joins or leaves a solid, with no barrier, as a bare adatom. On a flat face a lone one usually lies well above the solid, so the last ligand may leave more easily at a real step or island. A metal atom can also do so with one of the face's O, as at a kink, and in a further run with one halogen. Either can give etching, which may or may not be real. Where DFT's layers of a compound film's own elements, or of Al or Zn, gather into islands, atoms also pass straight between those and the solids, which can speed etching as well as growth, though a step's values are a lone adatom's. Other atoms first have to leave theirs.", "simulation": "Our own mean-field rate equations, with 15 sites a nm² and nothing fitted to measurements, ran from the clean face for up to 100 cycles. Residues can go on building up for thousands, so even a growth that isn't marked as still changing may later fall, or stop. By-products never return, one with a metal, Si or B but no C or H leaves no faster than its vapour pressure in that functional allows (where it isn't also a reactant, and the calculated solids and 100 Pa of O2 can make it up; RPBE's is often many powers of ten above the others', and can give false etching), and the face keeps its structure. In a cycle, residues stay on top and block the face, and a solid that their chemical potentials favour is only noted. The precursor was also run by itself, on the steps that all its cycles on this face share, and once more with its metal's carbides, nitrides, oxides and phosphides free to grow and one atomic layer of the film within reach. Any carbon of its own can also become graphite, with no barrier, in a third such run, and in no other. In those three its own O, and its N except on a nitride, are crowded as its other fragments are. No other solid has a surface of its own, so the model can miss the growth of an oxide that ends a real window. The cycles ended sooner only where they repeated exactly, or were very slow to integrate. Any others are marked as still changing if their deposit varied by over 5% plus 0.005 atoms a nm² in the last 30, unless they swing. A swing's mean can depend on the time steps. The metal and each calculated compound of the film's two elements can grow, with no barrier to nucleation or to mixing, though a bare metal atom reaches a compound only through its pure solid, and one atomic layer of the earlier film can react in each cycle, or in the whole of a reactant's run by itself. Many windows rest on that depth. Bare foreign adatoms that are under 1e-20 a site name no solid, unless the face also holds islands of them, or bare carbon chains.", "crowding": "A fragment's binding weakens as in DFT's layers of it, or of one with the same two or more atoms other than H, and steeply beyond the densest, which a small cell can make too sharp for a large ligand. Any other, and NH3, is raised by the layer's spreading pressure times its van der Waals footprint, and if it's volatile by at most its binding. Any attraction in DFT's layers is left out, unless single atoms gather into islands. A gas with a calculated vapour pressure counts as volatile above 1e-4 Pa, a sharp switch that can itself start or stop the growth. Only this cycle's own layers lend their curves, so another cycle on this face may crowd the same fragment differently. A molecule that may lie on top of the layer takes almost no room, so one that evaporates slowly can pile up past a layer. A metal complex's saddle is raised as its reactants are, and any other by the mean of its two sides. There are no hydrogen bonds between unlike species, so NH3 and H2O are hindered too much. In 5678 of our rev-vdW-DF2 calculations of a fragment or a saddle in a layer of another, made after this rule was chosen, the mean rise was 0.52 eV, and 0.80 eV by this rule, whose mean error was 0.50 eV (77% of the rises' mean size). 40% of those layers were of O, CO, Cl or F, and 75% on pure metals. A full layer can jam, since a step's products need their whole size in it, which can give a false lack of growth. Growth can be very sensitive to those sizes: making one residue 7% smaller cut one cycle's a hundredfold, and giving fragments that differ only in H their own sizes, in place of one, moved some onsets by over 200 K, in several functionals alike. The model also assumes that H crowds only H, that bare metal atoms crowd only each other, that a co-reactant's own O, N, halogen, Si, B, Al or Zn species crowd only each other (but for O beside a halide or oxide precursor), and that all the rest crowd each other. In DFT's layers those groups do crowd each other. The assumption stands in for a real layer's defects and for reactions on top of it, so the groups' amounts can add up to more than a real face holds. One further run has a single group. Where a layer was calculated in two cells, and its lone fragment binds more strongly in the wider one than in the narrower, that gain is left out, as is any smaller repulsion."}, "checks_against_measurements": ["This model missed our pass mark against published processes (70% of each outcome right, and temperatures within 50 K, better than guessing their median and 75% in order). So did an earlier version, whose cases guided its changes. It ran at its own doses, on flat faces, and is fitted to no case, but wasn't built blind to any. Growth counted, self-limited or not, at any temperature that the paper tried, unless one foreign solid stayed favoured. The figures are rev-vdW-DF2's. Its new cases are too few for a pass. Of 6 processes that grew the metal, it grew it in 3, but all of those are just old cases with one more dose. In 6 that grew an oxide or a nitride, it grew no metal, but nothing else either. For 7 precursors, its temperatures of decomposition were a mean 219 K from the published ones (42% of the absolute temperature; +162 K with its sign), or 120 K (23%; +40 K) if their carbon can become graphite, against 85 K for guessing their median. Many of the published ones are only upper bounds, and one is disputed. On the old cases, which are no test of the changes, it grew the metal in 19 of the 24 that did (RPBE in 4, and rev-vdW-DF2 in 2 if every adsorbate crowds every other), and wrongly in 3 of the 11 that didn't. It was off by 78 K (16%; +58 K) in 18 lowest reported temperatures of growth, against 47 K for guessing, and by 267 K (50%; +255 K) in 8 of decomposition, or 126 K (24%; +37 K) with graphite, against 86 K. Temperatures outside 50 to 650 °C count as those ends, and without graphite 9 of the 15 precursors didn't decompose below 650 °C. Most of the processes that grew the metal burn the ligands of Ru, Rh or Ir, and none confirms the model's growth from a chloride, or of a silicide or an aluminide.", "Against the tabulated enthalpies of 26 whole reactions of 12 precursors (halides, carbonyls and RuO₄), for each molecule of precursor, the mean absolute error was 1.57 eV (47% of the mean size) in rev-vdW-DF2, 1.59 (47%) in r²SCAN+rVV10, 1.94 (57%) in optB88-vdW and 1.76 (52%) in RPBE. Every one was too far uphill in every method, so the methods' spread doesn't show this error. VASP repeated three of them in all but RPBE, and was a further 0.05 to 0.36 eV uphill (2% to 13% of the error). In rev-vdW-DF2, 93 differences between them of over 0.3 eV (5.1 on average) were 15% off, and 95% had the right sign. So rev-vdW-DF2 missed our pass mark (0.5 eV and 15%). For 3 that burn two precursors' ligands, the mean absolute error was 5.53 eV (8.9% of the mean size) in rev-vdW-DF2, 4.46 (7.1%) in r²SCAN+rVV10, 5.67 (9.1%) in optB88-vdW and 4.88 (7.8%) in RPBE. So rev-vdW-DF2 missed our pass mark (the same).", "Against 15 barriers of small molecules on Ru, Rh, Ir and NiAl, derived from measurements (three are those of functionals that match molecular beams, one of them RPBE), the mean absolute error was 0.41 eV (46% of the mean size) in rev-vdW-DF2, 0.50 (55%) in r²SCAN+rVV10, 0.35 (39%) in optB88-vdW and 0.16 (18%) in RPBE. On average rev-vdW-DF2 put the 7 from the gas 0.56 eV (77%) too low, the 5 splittings on the surface 0.29 eV (31%) too low and the 3 recombinations 0.28 eV (22%) too high. In rev-vdW-DF2, 29 differences between them of over 0.2 eV (0.87 on average) were 58% off, and 86% had the right sign. So rev-vdW-DF2 missed our pass mark (0.2 eV and 25%, with differences under 50% off and 85% right in sign). RPBE met it. Trends between faces are barely tested. No measured case had a halogen, a precursor or a large ligand, or was on Mo or a silicide.", "Against 9 binding energies of H, O and small molecules on Ru, Rh and Ir, derived from measurements, the mean absolute error was 0.33 eV (29% of the mean size) in rev-vdW-DF2, 0.49 (43%) in r²SCAN+rVV10, 0.33 (29%) in optB88-vdW and 0.29 (25%) in RPBE. In rev-vdW-DF2, all of them were too strong. RPBE's error is mostly that of NH₃ and two alkanes, which it binds too weakly or not at all. In rev-vdW-DF2, 7 differences between them of over 0.2 eV (0.61 on average) were 25% off, and 100% had the right sign. So rev-vdW-DF2 missed our pass mark (0.2 eV and 25%, with differences under 50% off and 85% right in sign). Trends between faces are barely tested. No measured case had a halogen, a precursor or a large ligand, or was on Mo or a compound."], "this_network": {"fragments": 103, "steps": {"with a saddle": 154, "with no saddle on their lowest proposed path": 3, "with an estimated top": 1, "left out for want of a value": 1}, "layers": 20, "left_out": ["Ru(Me-amd)2(CO)2* + H* → Ru(Me-amd)(CO)2* + HMe-amd*"]}, "how_steps_are_given": "Each functional's list is the reaction energy and the barrier (electronic, in eV), and log10 of the rate constant per second at 200, 300 and 400 °C. All are for the bare face, and count from reactants that lie apart, so crowding changes them. A rate is the constant times each reactant's coverage, and a landing's is for one site at its dose's pressure. The bonds and the prefactor are rev-vdW-DF2's, and the prefactor goes with the electronic barrier at 300 °C. The lists of fastest steps rank only scissions, chosen transfers and desorption, and not additions or most other reverse steps, which may be faster.", "cycle": {"simulation": "rev-vdW-DF2's at 375 °C", "outcome": "unlimited growth, off the film's composition, with solid C favoured; the co-reactant by itself, from the clean face, goes on depositing its own metal", "its last cycle's balance for each Ru atom, to two figures, without traces but with side reactions, which an endless supply of gas can make huge": "Ru(Me-amd)2(CO)2(g) + 4.4e+06 Al(CH3CH(CH2)CH3)3(g) → 0.1 Ru4Al13(s) + 0.58 RuAl6(s) + 4.4e+06 Al(s) + 6000 CH3CH(CH3)CH3(g) + 1.3e+07 CH3C(CH2)CH3(g) + 1.8 CH3CHNCH3(g) + 0.1 CH2CNH(g) + 0.12 C2H4(g) + 0.69 CH2NH(g) + 0.087 CH3OH(g) + 0.5 C2H2(g) + 0.27 HCN(g) + 1.8 CO(g) + 6.6e+06 H2(g) + 0.13 CH4(g) + 1.1 NH3(g) + 0.14 H2O(g)", "route": "One closed route along that cycle's net flows, for one unit of RuAl6. Others run beside it, so its net reaction needn't be the balance.", "net": {"reaction": "Ru(Me-amd)2(CO)2(g) + 6 Al(CH3CH(CH2)CH3)3(g) → RuAl6(s) + 6 CH3CH(CH3)CH3(g) + 25/2 CH3C(CH2)CH3(g) + 2 CH3CHNCH3(g) + 2 CO(g) + 2 NH3(g)", "electronic energy, and free energy at 200, 300 and 400 °C with each gas at 1 bar, in eV": {"rev-vdW-DF2": [2.76, -10.88, -13.52, -16.13], "r²SCAN+rVV10": [3.23, -10.42, -13.05, -15.66], "optB88-vdW": [3.86, -9.79, -12.43, -15.04], "RPBE": [-2.16, -15.81, -18.45, -21.05]}, "agreement": "The functionals agree on the sign at 300 °C, where they differ by up to 6.02 eV, or 42% of its mean size.", "by_other_methods": {"about": "Enthalpy at 298 K, partly from measurement. The gases and the solid's free atoms are in each method, in Gaussians, with rev-vdW-DF2's vibrations. The atoms condense by their elements' measured enthalpies of sublimation (CRC Handbook, 2000), and a compound forms from its elements in rev-vdW-DF2. It has no spin–orbit coupling, whose lowering of a heavy atom would put deposition further downhill. No rate or simulation uses it. Against the tabulated enthalpies of 12 reductions of gaseous halides and oxides by H₂, the mean absolute error was 0.46 eV (20% of the mean size) in ωB97M-V, 0.55 (23%) in ωB97M(2) and 0.35 (15%) in CCSD(T). So ωB97M-V missed our pass mark (0.5 eV and 15%). On the 26 reactions by which the slabs' methods were checked, the mean absolute error was 0.72 eV (21% of the mean size) in ωB97M-V, 0.85 (25%) in ωB97M(2) and 0.32 (9.4%) in CCSD(T). On the 3 that burn ligands, the mean absolute error was 1.68 eV (2.7% of the mean size) in ωB97M-V, 1.68 (2.7%) in ωB97M(2) and 0.32 (2.1%) in CCSD(T) (on the 1 that gave a value). No scored case had Rh or Ir.", "enthalpy_at_25_°C_eV": {"CCSD(T)": 1.73, "ωB97M-V": 2.29, "ωB97M(2)": 2.76}}}, "doses": [{"dose": "Ru(Me-amd)2(CO)2", "sum": "Ru(Me-amd)2(CO)2(g) → Ru(CO)* + 2 CH3CHNCH3(g) + 1/2 CH2C(C)CH2* + CO(g) + 2/3 NH3(g) + 4/3 N*", "steps": [{"step": "Ru(Me-amd)2(CO)2(g) → Ru(Me-amd)2(CO)2*", "rev-vdW-DF2": [-2.19, 0.0, 3.6, 3.6, 3.6], "r²SCAN+rVV10": [-2.23, 0.0, 3.6, 3.6, 3.6], "optB88-vdW": [-2.43, 0.0, 3.6, 3.6, 3.6], "RPBE": [-0.07, 0.0, -4.8, -4.8, -4.8]}, {"step": "Ru(Me-amd)2(CO)2* → Ru(Me-amd)2(CO)* + CO*", "note": "Its top is the highest of several saddles.", "rev-vdW-DF2": [-2.17, 0.93, 3.4, 5.1, 6.4], "r²SCAN+rVV10": [-2.27, 0.84, 4.5, 6.0, 7.1], "optB88-vdW": [-2.14, 0.99, 2.8, 4.6, 5.9], "RPBE": [-1.94, 1.03, 2.4, 4.3, 5.7], "bonds_at_the_saddle": "Ru–C 2.81 Å", "log10_prefactor": 13.3}, {"step": "Ru(Me-amd)2(CO)* → Ru(Me-amd)(CO)* + Me-amd*", "rev-vdW-DF2": [-0.76, 0.39, 9.6, 10.3, 10.8], "r²SCAN+rVV10": [-0.59, 0.56, 7.8, 8.8, 9.5], "optB88-vdW": [-0.8, 0.35, 10.1, 10.7, 11.1], "RPBE": [-1.14, 0.26, 11.0, 11.5, 11.8], "bonds_at_the_saddle": "Ru–N 2.96 Å", "log10_prefactor": 13.7}, {"step": "Ru(Me-amd)(CO)* → Ru(CO)* + Me-amd*", "rev-vdW-DF2": [0.06, 0.8, 4.7, 6.2, 7.3], "r²SCAN+rVV10": [0.27, 0.83, 4.4, 6.0, 7.1], "optB88-vdW": [0.0, 0.72, 5.6, 7.0, 7.9], "RPBE": [-0.52, 0.55, 7.3, 8.4, 9.2], "bonds_at_the_saddle": "Ru–N 3.81 Å", "log10_prefactor": 13.3}, {"step": "Me-amd* → CH3CNCH3* + CH3N*", "times": "2", "rev-vdW-DF2": [0.78, 1.19, 0.7, 2.8, 4.2], "r²SCAN+rVV10": [0.95, 1.43, -1.8, 0.7, 2.4], "optB88-vdW": [0.7, 1.1, 1.7, 3.6, 4.9], "RPBE": [0.81, 1.4, -1.6, 0.9, 2.6], "bonds_at_the_saddle": "N–C 2.00 Å", "log10_prefactor": 13.2}, {"step": "CO* → CO(g)", "rev-vdW-DF2": [0.86, 0.86, 6.8, 8.2, 9.2], "r²SCAN+rVV10": [0.86, 0.86, 6.7, 8.2, 9.1], "optB88-vdW": [0.88, 0.88, 6.6, 8.0, 9.0], "RPBE": [0.59, 0.59, 9.6, 10.5, 11.1], "log10_prefactor": 15.7}, {"step": "CH3CHNCH3* → CH3CHNCH3(g)", "times": "2", "rev-vdW-DF2": [1.43, 1.43, 3.4, 5.9, 7.7], "r²SCAN+rVV10": [4.4, 6.8, 8.4], "optB88-vdW": [1.54, 1.54, 2.2, 5.0, 6.9], "RPBE": [0.52, 0.52, 13.0, 13.1, 13.1], "log10_prefactor": 18.5}, {"step": "CH2NH* → CHNH* + H*", "times": "2", "rev-vdW-DF2": [0.28, 0.62, 7.8, 8.7, 9.4], "r²SCAN+rVV10": [0.39, 0.68, 7.1, 8.2, 9.0], "optB88-vdW": [0.22, 0.61, 7.9, 8.8, 9.5], "RPBE": [0.18, 0.6, 8.0, 8.9, 9.6], "bonds_at_the_saddle": "C–H 1.66 Å", "log10_prefactor": 14.2}, {"step": "CHNH* → CH* + NH*", "times": "2", "rev-vdW-DF2": [0.43, 1.28, 0.6, 2.8, 4.4], "r²SCAN+rVV10": [0.4, 1.32, 0.2, 2.5, 4.1], "optB88-vdW": [0.46, 1.28, 0.6, 2.8, 4.4], "RPBE": [0.65, 1.54, -2.2, 0.5, 2.4], "bonds_at_the_saddle": "C–N 2.27 Å", "log10_prefactor": 14.1}, {"step": "CH* → C* + H*", "times": "1/2", "rev-vdW-DF2": [0.53, 1.45, -1.7, 0.8, 2.7], "r²SCAN+rVV10": [0.76, 1.45, -1.7, 0.9, 2.7], "optB88-vdW": [0.42, 1.48, -2.0, 0.6, 2.5], "RPBE": [0.43, 1.62, -3.5, -0.6, 1.4], "bonds_at_the_saddle": "C–H 1.67 Å", "log10_prefactor": 13.6}, {"step": "CH* + C* → CHC*", "times": "1/2", "rev-vdW-DF2": [-0.9, 0.83, 3.8, 5.3, 6.4], "r²SCAN+rVV10": [-0.99, 0.82, 3.8, 5.4, 6.5], "optB88-vdW": [-0.88, 0.86, 3.4, 5.1, 6.2], "RPBE": [-0.83, 0.97, 2.3, 4.1, 5.4], "bonds_at_the_saddle": "C–C 2.32 Å", "log10_prefactor": 12.6}, {"step": "CHC* → C2* + H*", "times": "1/2", "rev-vdW-DF2": [0.29, 0.69, 6.6, 7.7, 8.4], "r²SCAN+rVV10": [0.27, 0.68, 6.6, 7.7, 8.5], "optB88-vdW": [0.2, 0.64, 7.1, 8.1, 8.8], "RPBE": [0.33, 0.81, 5.3, 6.6, 7.5], "bonds_at_the_saddle": "C–H 1.88 Å", "log10_prefactor": 13.7}, {"step": "C2* + CH* → CHCC*", "times": "1/2", "rev-vdW-DF2": [-0.93, 0.99, 1.7, 3.5, 4.8], "r²SCAN+rVV10": [-0.76, 1.1, 0.5, 2.5, 4.0], "optB88-vdW": [-1.01, 1.04, 1.1, 3.1, 4.4], "RPBE": [-1.07, 1.11, 0.4, 2.4, 3.9], "bonds_at_the_saddle": "C–C 2.02 Å", "log10_prefactor": 12.2}, {"step": "CH3CNCH3* + H* → CH3CHNCH3*", "times": "2", "rev-vdW-DF2": [0.0, 0.44, 7.7, 8.5, 9.0], "r²SCAN+rVV10": [-0.06, 0.42, 7.9, 8.6, 9.2], "optB88-vdW": [0.06, 0.49, 7.1, 8.0, 8.6], "RPBE": [0.21, 0.56, 6.4, 7.4, 8.1], "bonds_at_the_saddle": "C–H 1.59 Å", "log10_prefactor": 12.3}, {"step": "CHCC* + H* → CH2CC*", "times": "1/2", "rev-vdW-DF2": [-0.4, 0.96, 3.5, 5.2, 6.4], "r²SCAN+rVV10": [-0.53, 0.71, 6.1, 7.4, 8.3], "optB88-vdW": [-0.26, 1.15, 1.5, 3.6, 5.0], "RPBE": [-0.27, 1.14, 1.6, 3.7, 5.1], "bonds_at_the_saddle": "C–H 1.52 Å", "log10_prefactor": 13.7}, {"step": "CH2CC* + CH* → CH2C(C)CH*", "times": "1/2", "rev-vdW-DF2": [-0.21, 1.07, 1.8, 3.8, 5.2], "r²SCAN+rVV10": [-0.22, 0.98, 2.7, 4.6, 5.9], "optB88-vdW": [-0.18, 1.14, 1.0, 3.1, 4.7], "RPBE": [-0.1, 1.17, 0.7, 2.9, 4.5], "bonds_at_the_saddle": "C–C 2.18 Å", "log10_prefactor": 13.2}, {"step": "CH2C(C)CH* + H* → CH2C(C)CH2*", "times": "1/2", "rev-vdW-DF2": [-1.47, 0.41, 9.2, 9.9, 10.4], "r²SCAN+rVV10": [-1.7, 0.23, 11.0, 11.4, 11.7], "optB88-vdW": [-1.45, 0.5, 8.2, 9.1, 9.7], "RPBE": [-1.54, 0.44, 8.8, 9.5, 10.1], "bonds_at_the_saddle": "C–H 1.60 Å", "log10_prefactor": 13.4}, {"step": "CH3N* + H* → CH3NH*", "times": "2", "rev-vdW-DF2": [-0.61, 0.78, 5.7, 7.2, 8.2], "r²SCAN+rVV10": [-0.77, 0.7, 6.6, 7.9, 8.8], "optB88-vdW": [-0.54, 0.9, 4.5, 6.1, 7.3], "RPBE": [-0.75, 0.71, 6.5, 7.8, 8.7], "bonds_at_the_saddle": "N–H 1.50 Å", "log10_prefactor": 14.1}, {"step": "CH3NH* → CH2NH* + H*", "times": "2", "rev-vdW-DF2": [0.62, 0.3, 2.6, 4.1], "r²SCAN+rVV10": [0.87, 1.46, -1.0, 1.4, 3.2], "optB88-vdW": [0.53, 1.32, 0.5, 2.7, 4.2], "RPBE": [0.66, 1.35, 0.2, 2.4, 4.0], "bonds_at_the_saddle": "C–H 1.92 Å", "log10_prefactor": 14.3}, {"step": "NH3* → NH3(g)", "times": "2/3", "rev-vdW-DF2": [0.91, 0.91, 6.5, 7.9, 9.0], "r²SCAN+rVV10": [1.0, 1.0, 5.5, 7.2, 8.3], "optB88-vdW": [0.92, 0.92, 6.4, 7.9, 8.9], "RPBE": [0.57, 0.57, 10.2, 11.0, 11.5], "log10_prefactor": 16.0}, {"step": "NH* + OH* → NH2* + O*", "times": "2/3", "rev-vdW-DF2": [-0.59, 0.05, 12.7, 12.8, 12.8], "r²SCAN+rVV10": [-0.52, 0.03, 12.9, 12.9, 13.0], "optB88-vdW": [-0.65, 0.04, 12.8, 12.8, 12.9], "RPBE": [-0.69, 0.08, 12.3, 12.5, 12.6], "bonds_at_the_saddle": "N–H 3.86 Å, H–O 0.97 Å", "log10_prefactor": 13.2}, {"step": "NH* + O* → OH* + N*", "times": "4/3", "rev-vdW-DF2": [0.21, 0.66, 6.4, 7.5, 8.2], "r²SCAN+rVV10": [0.21, 0.62, 6.8, 7.8, 8.5], "optB88-vdW": [0.29, 0.72, 5.8, 7.0, 7.8], "RPBE": [0.12, 0.72, 5.7, 6.9, 7.7], "bonds_at_the_saddle": "N–H 1.43 Å, H–O 1.13 Å", "log10_prefactor": 13.3}, {"step": "NH2* + OH* → NH3* + O*", "times": "2/3", "rev-vdW-DF2": [0.45, 0.45, 9.1, 10.1, 10.8], "r²SCAN+rVV10": [0.44, 0.44, 9.1, 10.1, 10.8], "optB88-vdW": [0.43, 0.43, 9.2, 10.2, 10.9], "RPBE": [0.43, 0.43, 9.2, 10.2, 10.9], "bonds_at_the_saddle": "N–H 1.35 Å, H–O 1.21 Å", "log10_prefactor": 14.0}]}, {"dose": "Al(CH3CH(CH2)CH3)3", "sum": "6 Al(CH3CH(CH2)CH3)3(g) + Ru(CO)* + 1/2 CH2C(C)CH2* + 4/3 N* → RuAl6(s) + 6 CH3CH(CH3)CH3(g) + 25/2 CH3C(CH2)CH3(g) + CO(g) + 4/3 NH3(g)", "steps": [{"step": "Al(CH3CH(CH2)CH3)3(g) → Al(CH3CH(CH2)CH3)3*", "times": "6", "rev-vdW-DF2": [-1.69, 0.0, 4.8, 4.7, 4.7], "r²SCAN+rVV10": [-1.83, 0.0, 4.8, 4.7, 4.7], "optB88-vdW": [-1.78, 0.0, 4.8, 4.7, 4.7], "RPBE": [0.21, 0.21, -4.2, -3.7, -3.3]}, {"step": "Al(CH3CH(CH2)CH3)3* → Al(CH3CH(CH2)CH3)2* + CH3CH(CH2)CH3*", "times": "6", "rev-vdW-DF2": [0.1, 0.71, 5.9, 7.3, 8.2], "r²SCAN+rVV10": [0.26, 1.01, 2.8, 4.7, 6.0], "optB88-vdW": [0.06, 0.62, 6.9, 8.1, 8.9], "RPBE": [-0.19, 0.34, 9.9, 10.5, 11.0], "bonds_at_the_saddle": "Al–C 3.27 Å", "log10_prefactor": 13.5}, {"step": "Al(CH3CH(CH2)CH3)2* → Al(CH3CH(CH2)CH3)* + CH3CH(CH2)CH3*", "times": "6", "rev-vdW-DF2": [0.31, 0.6, 6.8, 7.9, 8.7], "r²SCAN+rVV10": [0.58, 0.89, 3.7, 5.4, 6.5], "optB88-vdW": [0.34, 0.56, 7.3, 8.3, 9.0], "RPBE": [0.12, 0.57, 7.2, 8.2, 8.9], "bonds_at_the_saddle": "Al–C 3.29 Å", "log10_prefactor": 13.2}, {"step": "Al(CH3CH(CH2)CH3)* → Al* + CH3CH(CH2)CH3*", "times": "6", "rev-vdW-DF2": [-0.26, 0.13, 11.2, 11.4, 11.6], "r²SCAN+rVV10": [-0.08, 0.36, 8.8, 9.4, 9.8], "optB88-vdW": [-0.33, 0.05, 12.0, 12.1, 12.1], "RPBE": [-0.33, 0.23, 10.1, 10.5, 10.8], "bonds_at_the_saddle": "Al–C 3.20 Å", "log10_prefactor": 12.6}, {"step": "CH3CH(CH2)CH3* → CH3C(CH2)CH3* + H*", "times": "12", "rev-vdW-DF2": [0.45, 0.93, 4.1, 5.7, 6.8], "r²SCAN+rVV10": [0.73, 1.0, 3.4, 5.1, 6.3], "optB88-vdW": [0.37, 0.91, 4.3, 5.8, 6.9], "RPBE": [0.59, 0.98, 3.5, 5.2, 6.4], "bonds_at_the_saddle": "C–H 2.07 Å", "log10_prefactor": 13.8}, {"step": "CH3CH(CH2)CH3* + H* → CH3CH(CH3)CH3*", "times": "6", "rev-vdW-DF2": [-0.11, 1.35, -1.5, 1.0, 2.7], "r²SCAN+rVV10": [-0.34, 1.16, 0.5, 2.6, 4.2], "optB88-vdW": [-0.03, 1.51, -3.3, -0.5, 1.5], "RPBE": [-0.25, 1.49, -3.0, -0.3, 1.7], "bonds_at_the_saddle": "C–H 1.53 Å", "log10_prefactor": 12.8}, {"step": "CH3CH(CH3)CH3* → CH3CH(CH3)CH3(g)", "times": "6", "rev-vdW-DF2": [0.37, 0.37, 11.6, 12.1, 12.4], "r²SCAN+rVV10": [0.38, 0.38, 11.5, 12.0, 12.3], "optB88-vdW": [0.44, 0.44, 10.7, 11.4, 11.8], "RPBE": [-0.13, 0.0, 13.0, 13.1, 13.1], "log10_prefactor": 15.3}, {"step": "CH2C(C)CH2* + H* → CH2C(CH)CH2*", "times": "1/2", "rev-vdW-DF2": [-0.48, 0.82, 4.5, 6.0, 7.1], "r²SCAN+rVV10": [-0.59, 0.7, 5.8, 7.1, 8.0], "optB88-vdW": [-0.44, 0.92, 3.5, 5.2, 6.4], "RPBE": [-0.51, 0.93, 3.4, 5.1, 6.3], "bonds_at_the_saddle": "C–H 2.03 Å", "log10_prefactor": 13.2}, {"step": "CH2C(CH)CH2* + H* → tmm*", "times": "1/2", "rev-vdW-DF2": [-0.74, 0.81, 4.1, 5.6, 6.7], "r²SCAN+rVV10": [-0.96, 0.63, 6.1, 7.3, 8.1], "optB88-vdW": [-0.68, 0.96, 2.6, 4.3, 5.6], "RPBE": [-0.78, 0.9, 3.2, 4.9, 6.0], "bonds_at_the_saddle": "C–H 1.42 Å", "log10_prefactor": 12.8}, {"step": "tmm* + H* → CH3C(CH2)CH2*", "times": "1/2", "rev-vdW-DF2": [0.06, 1.0, 2.8, 4.6, 5.9], "r²SCAN+rVV10": [-0.15, 0.82, 4.7, 6.2, 7.2], "optB88-vdW": [0.15, 1.14, 1.3, 3.4, 4.9], "RPBE": [0.03, 1.12, 1.5, 3.5, 5.0], "bonds_at_the_saddle": "C–H 1.55 Å", "log10_prefactor": 13.4}, {"step": "CH3C(CH2)CH2* + H* → CH3C(CH2)CH3*", "times": "1/2", "rev-vdW-DF2": [0.23, 1.31, -0.8, 1.6, 3.3], "r²SCAN+rVV10": [0.25, 1.42, -2.0, 0.6, 2.4], "optB88-vdW": [0.26, -1.1, 1.4, 3.1], "RPBE": [0.26, 1.35, -1.3, 1.2, 2.9], "bonds_at_the_saddle": "C–H 1.70 Å", "log10_prefactor": 13.1}, {"step": "CH3C(CH2)CH3* → CH3C(CH2)CH3(g)", "times": "25/2", "rev-vdW-DF2": [0.82, 0.82, 8.7, 10.2, 11.2], "r²SCAN+rVV10": [0.66, 0.66, 10.5, 11.6, 12.4], "optB88-vdW": [0.92, 0.92, 7.6, 9.3, 10.5], "RPBE": [0.01, 0.01, 13.0, 13.1, 13.1], "log10_prefactor": 17.4}, {"step": "Ru(CO)* → Ru* + CO*", "rev-vdW-DF2": [1.42, 1.91, -8.1, -4.6, -2.2], "r²SCAN+rVV10": [1.49, 1.99, -9.0, -5.4, -2.8], "optB88-vdW": [1.35, 1.91, -8.1, -4.6, -2.2], "RPBE": [1.37, 2.17, -10.9, -7.0, -4.2], "bonds_at_the_saddle": "Ru–C 3.42 Å", "log10_prefactor": 12.2}, {"step": "CO* → CO(g)", "values": "as above"}, {"step": "H* + N* → NH*", "times": "4/3", "rev-vdW-DF2": [-0.28, 1.29, -0.7, 1.7, 3.4], "r²SCAN+rVV10": [-0.5, 1.04, 2.0, 4.0, 5.3], "optB88-vdW": [-0.21, 1.43, -2.2, 0.5, 2.4], "RPBE": [-0.2, 1.52, -3.1, -0.3, 1.7], "bonds_at_the_saddle": "N–H 1.46 Å", "log10_prefactor": 13.1}, {"step": "NH* + H* → NH2*", "times": "4/3", "rev-vdW-DF2": [-0.66, 0.84, 4.6, 6.1, 7.2], "r²SCAN+rVV10": [-0.81, 0.77, 5.4, 6.7, 7.7], "optB88-vdW": [-0.58, 0.96, 3.4, 5.1, 6.3], "RPBE": [-0.77, 0.81, 4.9, 6.3, 7.4], "bonds_at_the_saddle": "N–H 1.50 Å", "log10_prefactor": 13.5}, {"step": "Ru* → Ru(s)", "reaction_energy_eV": {"rev-vdW-DF2": -1.54, "r²SCAN+rVV10": -1.83, "optB88-vdW": -1.37, "RPBE": -1.11}}, {"step": "1/6 Ru(s) + Al* → 1/6 RuAl6(s)", "times": "6", "reaction_energy_eV": {"rev-vdW-DF2": -1.14, "r²SCAN+rVV10": -1.45, "optB88-vdW": -1.07, "RPBE": -1.1}}, {"step": "NH2* + OH* → NH3* + O*", "times": "4/3", "values": "as above"}, {"step": "NH3* → NH3(g)", "times": "4/3", "values": "as above"}, {"step": "H* + O* → OH*", "times": "4/3", "rev-vdW-DF2": [-0.07, 0.89, 3.7, 5.3, 6.4], "r²SCAN+rVV10": [-0.29, 0.73, 5.3, 6.6, 7.5], "optB88-vdW": [0.07, 1.06, 1.8, 3.7, 5.1], "RPBE": [-0.08, 0.95, 2.9, 4.7, 5.9], "bonds_at_the_saddle": "O–H 1.38 Å", "log10_prefactor": 13.0}]}]}, "competing_reactions": {"fastest_steps_of_each_reactant_and_ligand": {"Ru(Me-amd)2(CO)2*": [{"step": "Ru(Me-amd)2(CO)2* → Ru(Me-amd)2(CO)* + CO*", "values": "as above"}, {"step": "Ru(Me-amd)2(CO)2* → Ru(Me-amd)(CO)2* + Me-amd*", "rev-vdW-DF2": [-3.64, 1.0, 1.9, 3.8, 5.1], "r²SCAN+rVV10": [-3.81, 1.0, 2.0, 3.8, 5.1], "optB88-vdW": [-3.5, 0.98, 2.2, 4.0, 5.3], "RPBE": [-3.47, 0.79, 4.1, 5.6, 6.7], "bonds_at_the_saddle": "Ru–N 2.28 Å", "log10_prefactor": 12.6}, {"step": "Ru(Me-amd)2(CO)2* → Ru(Me-amd)2(CO)2(g)", "rev-vdW-DF2": [2.19, 2.19, -1.2, 2.9, 5.7], "r²SCAN+rVV10": [2.23, 2.23, -1.6, 2.5, 5.3], "optB88-vdW": [2.43, 2.43, -3.7, 0.8, 3.9], "RPBE": [0.07, 0.07, 13.0, 13.1, 13.1], "log10_prefactor": 22.1}], "Al(CH3CH(CH2)CH3)3*": [{"step": "Al(CH3CH(CH2)CH3)3* → Al(CH3CH(CH2)CH3)2* + CH3CH(CH2)CH3*", "values": "as above"}, {"step": "Al(CH3CH(CH2)CH3)3* → Al(CH3CH(CH2)CH3)3(g)", "rev-vdW-DF2": [1.69, 1.69, 1.8, 4.8, 6.9], "r²SCAN+rVV10": [1.83, 1.83, 0.3, 3.6, 5.9], "optB88-vdW": [1.78, 1.78, 0.9, 4.1, 6.3], "RPBE": [-0.21, 0.0, 13.0, 13.1, 13.1], "log10_prefactor": 19.7}], "Me-amd*": [{"step": "Me-amd* → CH3CNCH3* + CH3N*", "values": "as above"}, {"step": "Me-amd* → CH3NC(CH3)NCH2* + H*", "rev-vdW-DF2": [0.43, 1.59, -2.8, -0.2, 1.7], "r²SCAN+rVV10": [0.69, 1.66, -3.6, -0.9, 1.1], "optB88-vdW": [0.34, 1.67, -3.7, -0.9, 1.1], "RPBE": [0.48, 1.75, -4.6, -1.6, 0.5], "bonds_at_the_saddle": "C–H 1.50 Å", "log10_prefactor": 13.8}], "CO*": [{"step": "CO* → CO(g)", "values": "as above"}, {"step": "CO* → C* + O*", "rev-vdW-DF2": [-0.47, 0.68, 4.5, 5.7, 6.5], "r²SCAN+rVV10": [-0.29, 0.87, 2.5, 4.0, 5.1], "optB88-vdW": [-0.59, 0.61, 5.3, 6.3, 7.0], "RPBE": [-0.27, 1.0, 1.1, 2.9, 4.1], "bonds_at_the_saddle": "C–O 2.13 Å", "log10_prefactor": 11.7}], "CH3CH(CH2)CH3*": [{"step": "CH3CH(CH2)CH3* → CH3C(CH2)CH3* + H*", "values": "as above"}]}, "the_precursor_alone": {"about": "One dose and purge of the precursor on the clean face at 400 °C, in rev-vdW-DF2's simulation.", "gases_given_off_less_taken_up_per_nm2": {"CH3CHNCH3(g)": 5.2, "Ru(Me-amd)2(CO)2(g)": -3.2, "CO(g)": 3.2, "NH3(g)": 1.9, "CH2NH(g)": 1.7, "C2H2(g)": 1.5, "C2H4(g)": 1.3}, "left_on_each_nm2": {"Ru(CO)*": 2.9, "N*": 2.0, "CHCN*": 0.87, "Ru(CO)2*": 0.16}, "one_of_its_routes": "Ru(Me-amd)2(CO)2(g) → Ru(CO)* + 8/5 CH3CHNCH3(g) + 2 CH2NH(g) + 1/5 C2H2(g) + 2/5 CHCN* + CO(g)", "steps": [{"step": "Ru(Me-amd)2(CO)2(g) → Ru(Me-amd)2(CO)2*", "values": "as above"}, {"step": "Ru(Me-amd)2(CO)2* → Ru(Me-amd)2(CO)* + CO*", "values": "as above"}, {"step": "Ru(Me-amd)2(CO)* → Ru(Me-amd)(CO)* + Me-amd*", "values": "as above"}, {"step": "Ru(Me-amd)(CO)* → Ru(CO)* + Me-amd*", "values": "as above"}, {"step": "Me-amd* → CH3NC(CH3)NCH2* + H*", "times": "2/5", "values": "as above"}, {"step": "CH3NC(CH3)NCH2* → CH3NC(CH3)NCH* + H*", "times": "2/5", "rev-vdW-DF2": [0.93, 1.47, -0.6, 1.9, 3.6], "r²SCAN+rVV10": [1.0, 1.57, -1.7, 1.0, 2.9], "optB88-vdW": [0.94, 1.47, -0.6, 1.9, 3.6], "RPBE": [1.12, 1.51, -1.1, 1.5, 3.3], "bonds_at_the_saddle": "C–H 1.92 Å", "log10_prefactor": 14.8}, {"step": "Me-amd* → CH3CNCH3* + CH3N*", "times": "8/5", "values": "as above"}, {"step": "CH3NC(CH3)NCH* → CH3NC(CH3)N* + CH*", "times": "2/5", "rev-vdW-DF2": [-0.21, 1.03, 3.1, 5.0, 6.3], "r²SCAN+rVV10": [-0.15, 1.1, 2.4, 4.4, 5.8], "optB88-vdW": [-0.28, 0.97, 3.8, 5.5, 6.7], "RPBE": [-0.37, 0.91, 4.4, 6.0, 7.2], "bonds_at_the_saddle": "C–N 2.25 Å", "log10_prefactor": 14.0}, {"step": "CH3NC(CH3)N* → CH3NC(CH2)N* + H*", "times": "2/5", "rev-vdW-DF2": [-0.1, 1.26, 0.1, 2.2, 3.6], "r²SCAN+rVV10": [0.01, 1.25, 0.2, 2.2, 3.7], "optB88-vdW": [-0.14, 1.34, -0.8, 1.4, 3.0], "RPBE": [0.09, 1.53, -2.8, -0.3, 1.6], "bonds_at_the_saddle": "C–H 1.55 Å", "log10_prefactor": 13.2}, {"step": "CH3NC(CH2)N* → CH2CN* + CH3N*", "times": "2/5", "rev-vdW-DF2": [0.88, 1.36, -0.1, 2.3, 4.1], "r²SCAN+rVV10": [1.0, 1.55, -2.1, 0.7, 2.6], "optB88-vdW": [0.82, 1.26, 1.0, 3.2, 4.8], "RPBE": [0.93, 1.18, 1.8, 3.9, 5.4], "bonds_at_the_saddle": "C–N 2.07 Å", "log10_prefactor": 14.3}, {"step": "CH2CN* → CHCN* + H*", "times": "2/5", "rev-vdW-DF2": [0.45, 1.5, -0.4, 2.2, 4.0], "r²SCAN+rVV10": [0.63, 1.51, -0.5, 2.1, 3.9], "optB88-vdW": [0.34, 1.52, -0.6, 2.0, 3.8], "RPBE": [0.16, 1.3, 1.8, 4.0, 5.5], "bonds_at_the_saddle": "C–H 1.53 Å", "log10_prefactor": 15.4}, {"step": "CO* → CO(g)", "values": "as above"}, {"step": "2 CH* → C2H2*", "times": "1/5", "rev-vdW-DF2": [-0.87, 0.91, 2.8, 4.5, 5.7], "r²SCAN+rVV10": [-0.76, 0.92, 2.6, 4.4, 5.6], "optB88-vdW": [-1.01, 0.93, 2.5, 4.3, 5.5], "RPBE": [-1.04, 1.05, 1.2, 3.2, 4.6], "bonds_at_the_saddle": "C–C 2.32 Å", "log10_prefactor": 12.5}, {"step": "C2H2* → C2H2(g)", "times": "1/5", "rev-vdW-DF2": [1.75, 1.75, -1.6, 1.5, 3.7], "r²SCAN+rVV10": [1.64, 1.64, -0.4, 2.5, 4.6], "optB88-vdW": [1.84, 1.84, -2.5, 0.8, 3.1], "RPBE": [1.39, 1.39, 2.2, 4.7, 6.4], "log10_prefactor": 17.0}, {"step": "CH3CNCH3* + H* → CH3CHNCH3*", "times": "8/5", "values": "as above"}, {"step": "CH3CHNCH3* → CH3CHNCH3(g)", "times": "8/5", "values": "as above"}, {"step": "CH3N* + H* → CH3NH*", "times": "2", "values": "as above"}, {"step": "CH3NH* → CH2NH* + H*", "times": "2", "values": "as above"}, {"step": "CH2NH* → CH2NH(g)", "times": "2", "rev-vdW-DF2": [1.74, 1.74, -0.4, 2.7, 4.9], "r²SCAN+rVV10": [1.69, 1.69, 0.2, 3.2, 5.3], "optB88-vdW": [1.82, 1.82, -1.2, 2.1, 4.4], "RPBE": [1.18, 1.18, 5.6, 7.7, 9.1], "log10_prefactor": 18.1}]}, "by_thermodynamics": {"about": "Each reactant's most favourable overall reaction by itself or with the film, whatever its rate, among the calculated solids and this network's gases, by rev-vdW-DF2's free energy at 300 °C.", "Ru(Me-amd)2(CO)2": {"reaction": "16/3 RuAl(s) + Ru(Me-amd)2(CO)2(g) → 2/3 Al2O3(s) + 4 AlN(s) + 19/3 Ru(s) + 11/2 C(s) + 9/2 CH4(g)", "electronic energy, and free energy at 200, 300 and 400 °C with each gas at 1 bar, in eV": {"rev-vdW-DF2": [-15.93, -17.2, -17.38, -17.55], "r²SCAN+rVV10": [-16.79, -18.06, -18.25, -18.41], "optB88-vdW": [-17.0, -18.27, -18.45, -18.62], "RPBE": [-12.39, -13.67, -13.85, -14.01]}, "agreement": "The functionals agree on the sign at 300 °C, where they differ by up to 4.60 eV, or 27% of its mean size."}, "Al(CH3CH(CH2)CH3)3": {"reaction": "2 RuAl(s) + Al(CH3CH(CH2)CH3)3(g) → Ru2Al3(s) + 21/4 C(s) + 27/4 CH4(g)", "electronic energy, and free energy at 200, 300 and 400 °C with each gas at 1 bar, in eV": {"rev-vdW-DF2": [-3.47, -7.3, -8.0, -8.69], "r²SCAN+rVV10": [-3.66, -7.48, -8.19, -8.87], "optB88-vdW": [-3.37, -7.19, -7.9, -8.58], "RPBE": [-3.77, -7.59, -8.3, -8.98]}, "agreement": "The functionals agree on the sign at 300 °C, where they differ by up to 0.40 eV, or 5% of its mean size."}}, "decomposition_in_the_gas": {"method": "Single points in Gaussian bases in our DFT code, on PBE0-D3(BJ) structures, for the single steps that a search with the learned potential OrbMol-v2 found likeliest. Saddles have transition-state theory's rates, and bonds that break without one a ceiling, from rejoining at every collision. The rates are for 10 Pa of the vapour in 100 Pa of N2, and are forward ones alone, so less is lost where the products rejoin. Surfaces, chains and routes of several steps aren't counted, and can be far faster. Against 5 measured rates of silanes' and aluminium alkyls' eliminations at high pressure, the rates were off by a mean factor of 18.1 in ωB97M-V, 19.8 in PBE0-D3(BJ) and 86.0 in r²SCAN-D4. As free-energy barriers, in ωB97M-V, 8 differences between them of over 0.2 eV (0.68 on average) were 29% off, and 100% had the right sign. So ωB97M-V missed our pass mark (tenfold, with differences under 50% off and 85% right in sign). No transition metal's rate was checked, nor the slowing at low pressure. These rates aren't in the simulation.", "Ru(Me-amd)2(CO)2": {"fastest_at_400_°C": "Ru(Me-amd)2(CO)2 → Ru(Me-amd)2(CO) + CO", "log10 of a ceiling on the calculated channels' forward rate per second at 200, 300 and 400 °C": {"ωB97M-V": [0.5, 3.6, 5.7], "PBE0-D3(BJ)": [-1.7, 1.6, 4.0], "r²SCAN-D4": [-1.7, 2.1, 3.8], "ωB97M(2)": [-1.5, 2.0, 4.4], "CCSD(T)": [-0.5, 2.7, 5.0]}}, "Al(CH3CH(CH2)CH3)3": {"fastest_at_400_°C": "Al(CH3CH(CH2)CH3)3 → AlH(CH3CH(CH2)CH3)2 + CH3C(CH2)CH3", "doubts": ["Some of these results are doubtful; see the notes after them."], "log10 of the calculated channels' forward rate per second at 200, 300 and 400 °C": {"ωB97M-V": [1.4, 3.6, 5.1], "PBE0-D3(BJ)": [2.2, 4.3, 5.7], "r²SCAN-D4": [3.6, 5.4, 6.4], "ωB97M(2)": [1.1, 3.3, 4.9], "CCSD(T)": [1.1, 3.3, 4.9]}, "notes_on_the_results": {"doubts": ["This molecule is one of the check's. At 140 °C and high pressure, ωB97M-V's rate for single molecules is 280 times too fast."]}}}}, "simulated_growth": {"about": "Simulated every 25 °C. Growth is the metal's atoms a nm² in the last cycle, and counts from 0.15. It's unlimited, as in chemical vapour deposition, if it's over 30 or if a dose of the precursor by itself still deposits over a quarter as much after 200 to 1,900 s of it, on the shared steps, which lack any traps or routes that this cycle's add. That deposit may then still be changing, by tenfold or more. What one reactant deposits otherwise is named at about that share, and etching is a net loss of the metal. Such rates assume an endless supply of gas. Self-limited growth needn't be saturated, since the cycle may clear the residues that stop a reactant by itself. A window is where growth is self-limited, the metal's share of the deposit is within 9 at.% of the film's, the precursor doesn't go on depositing with its residues, and no foreign solid is named. One is named only if it's favoured at the end of every dose (in unlimited growth, of the precursor's), among the elements and the incomplete set of compounds, nearly all binary, that were calculated. The face also has to hold over one atom a nm² of each of its foreign elements, even if only in whole ligands, so a solid may be favoured within a window too. Of several, the one that gains most for each of its atoms is named, though another may be more stable. All four functionals put every checked deposition from a halide, a carbonyl or RuO4 too far uphill, by about half of its enthalpy's mean size, so a lack of growth, or etching, may be false even where they agree.", "doubt": "Its outcome depends on steps whose tops weren't found. Any metal from the precursor by itself grows at this compound face's rates, though it would soon cover the face, so such growth may be false. As the precursor lands, a ligand already lets go of much of its hold on the metal, so its binding includes that, and its first barriers aren't those of the whole molecule. Whether a search finds such a form is partly chance, and can make similar precursors' binding differ by over 2 eV. The precursor's carbon has no sink in the model's main runs, so any that stays shuts the face, and limits the growth by assumption. A lack of deposition by the precursor alone, or a window's upper end, is therefore no sign that it's stable. In the other limit, if its carbon can also become graphite with no barrier, which may be too easy, the precursor alone first goes on depositing at 400 °C in rev-vdW-DF2. Only bare C atoms and chains become graphite, so any other fragments can jam the face, and delay that by over 100 K.", "rev-vdW-DF2": {"outcomes": {"50 °C": "no growth of RuAl, with solid Al2O3 favoured; the co-reactant by itself, from the clean face, goes on depositing its own metal", "75 to 350 °C": "the cycles deposit an excess of the co-reactant's metal, with solid Al2O3 favoured; the co-reactant by itself, from the clean face, goes on depositing its own metal", "375 to 400 °C": "unlimited growth, off the film's composition, with solid C favoured; the co-reactant by itself, from the clean face, goes on depositing its own metal", "425 to 550 °C": "unlimited growth, off the film's composition, with solid AlN favoured; the co-reactant by itself, from the clean face, goes on depositing its own metal", "575 to 650 °C": "unlimited growth, off the film's composition, with solid C favoured; the co-reactant by itself, from the clean face, goes on depositing its own metal"}, "°C": [100, 150, 200, 250, 300, 350, 400], "Ru in a cycle": [0, 0, 0, 0, 0, 0.048, 0.55], "Al in a cycle": [4.3, 25, 190, 1600, 11000, 180000, 3100000], "Ru from the precursor alone, with no sink for its carbon": [0, 0, 0, 0, 0, 0.011, 0.17], "Ru from the precursor alone, if its residues can form solids, and its carbon graphite, with no barrier": [0, 0, 0, 0, 0, 0.012, 0.17], "atoms from Al(CH3CH(CH2)CH3)3 alone, in one dose after a long exposure of the clean face": [26, 740, 12000, 110000, 710000, 3500000, 6800000], "still_changing_in_the_last_cycle": "50 to 75 and 125 to 150 °C", "C left in broken ligands by its first dose": [0, 0.0072, 0.11, 1.6, 3.5, 2.2, 1.8], "at_50_°C_where_the_cycles_give_no_growth": {"left_on_each_nm2": {"H*": 22, "Al*": 6.1, "CH3CH(CH2)CH3*": 2.3, "Ru(CO)*": 1.3}}}, "r²SCAN+rVV10": {"outcomes": {"50 °C": "no growth of RuAl, with solid C favoured", "75 to 125 °C": "no growth of RuAl, with solid Al2O3 favoured; the co-reactant by itself, from the clean face, goes on depositing its own metal", "150 to 375 °C": "the cycles deposit an excess of the co-reactant's metal, with solid Al2O3 favoured; the co-reactant by itself, from the clean face, goes on depositing its own metal", "400 to 450 °C": "unlimited growth, off the film's composition, with solid C favoured; the co-reactant by itself, from the clean face, goes on depositing its own metal", "475 to 525 °C": "unlimited growth, off the film's composition, with solid AlN favoured; the co-reactant by itself, from the clean face, goes on depositing its own metal", "550 °C": "unlimited growth, off the film's composition, with solid AlN favoured; a dose converts or removes nearly all of the main solid within reach, so the amounts may depend on that assumed depth; the co-reactant by itself, from the clean face, goes on depositing its own metal", "575 °C": "unlimited growth, off the film's composition, with solid AlN favoured; the co-reactant by itself, from the clean face, goes on depositing its own metal", "600 to 650 °C": "unlimited growth, off the film's composition, with solid C favoured; the co-reactant by itself, from the clean face, goes on depositing its own metal"}, "°C": [100, 150, 200, 250, 300, 350, 400], "Ru in a cycle": [0, 0, 0, 0, 0, 0.011, 0.15], "Al in a cycle": [0.075, 2.9, 17, 190, 1600, 22000, 460000], "Ru from the precursor alone, with no sink for its carbon": [0, 0, 0, 0, 0, 0, 0.039], "Ru from the precursor alone, if its residues can form solids, and its carbon graphite, with no barrier": [0, 0, 0, 0, 0, 0, 0.045], "atoms from Al(CH3CH(CH2)CH3)3 alone, in one dose after a long exposure of the clean face": [2.9, 95, 2000, 23000, 180000, 690000, 1400000], "still_changing_in_the_last_cycle": "50, 150 to 175 and 275 °C", "C left in broken ligands by its first dose": [0, 0, 0.011, 0.24, 2.1, 3.9, 3.2], "at_125_°C_where_the_cycles_give_no_growth": {"left_on_each_nm2": {"H*": 20, "Ru(CO)*": 4.3, "Al*": 4.2, "CH3*": 0.91}}}, "optB88-vdW": {"outcomes": {"50 °C": "no growth of RuAl, with solid Al2O3 favoured", "75 °C": "no growth of RuAl, with solid Al2O3 favoured; the co-reactant by itself, from the clean face, goes on depositing its own metal", "100 to 375 °C": "the cycles deposit an excess of the co-reactant's metal, with solid Al2O3 favoured; the co-reactant by itself, from the clean face, goes on depositing its own metal", "400 °C": "unlimited growth, off the film's composition, with solid C favoured; the co-reactant by itself, from the clean face, goes on depositing its own metal", "425 to 550 °C": "unlimited growth, off the film's composition, with solid AlN favoured; the co-reactant by itself, from the clean face, goes on depositing its own metal", "575 to 650 °C": "unlimited growth, off the film's composition, with solid C favoured; the co-reactant by itself, from the clean face, goes on depositing its own metal"}, "°C": [100, 150, 200, 250, 300, 350, 400], "Ru in a cycle": [0, 0, 0, 0, 0, 0.038, 0.46], "Al in a cycle": [1.2, 41, 92, 760, 6000, 92000, 1700000], "Ru from the precursor alone, with no sink for its carbon": [0, 0, 0, 0, 0, 0.0088, 0.13], "Ru from the precursor alone, if its residues can form solids, and its carbon graphite, with no barrier": [0, 0, 0, 0, 0, 0.0097, 0.13], "atoms from Al(CH3CH(CH2)CH3)3 alone, in one dose after a long exposure of the clean face": [11, 340, 5900, 59000, 410000, 2100000, 7200000], "still_changing_in_the_last_cycle": "50 to 75, 125 and 175 to 200 °C", "C left in broken ligands by its first dose": [0.014, 0.027, 0.099, 0.97, 2.7, 1.1, 0.54], "at_75_°C_where_the_cycles_give_no_growth": {"left_on_each_nm2": {"H*": 22, "Al*": 7.8, "Ru(CO)*": 2.6, "CH2*": 1.2}}}, "RPBE": {"outcomes": {"50 to 650 °C": "no growth of RuAl"}, "°C": [100, 150, 200, 250, 300, 350, 400], "Ru in a cycle": [0, 0, 0, 0, 0, 0, 0], "Al in a cycle": [0, 0, 0, 0, 0, 0, 0], "Ru from the precursor alone, with no sink for its carbon": [0, 0, 0, 0, 0, 0, 0], "Ru from the precursor alone, if its residues can form solids, and its carbon graphite, with no barrier": [0, 0, 0, 0, 0, 0, 0], "C left in broken ligands by its first dose": [0, 0, 0, 0, 0, 0, 0], "at_400_°C_where_the_cycles_give_no_growth": {"left_on_each_nm2": {}, "most_limiting_step": "None was confirmed. Making Al(CH3CH(CH2)CH3)3* → Al(CH3CH(CH2)CH3)2* + CH3CH(CH2)CH3* ten times faster both ways raises the growth a few cycles later from 1.3e-05 to 3.1e-05, the most of 7 tried that pile up no residue, but that gain fades. Over the last 20 of 200 more cycles the mean growth is 4.1e-08 with that haste, and 6.6e-07 without. No other step was followed so long."}}, "rev-vdW-DF2, if every adsorbate crowds every other": {"50 to 75 °C": "no growth of RuAl, with solid C favoured", "100 to 300 °C": "no growth of RuAl, with solid Al2O3 favoured; the co-reactant by itself, from the clean face, goes on depositing its own metal", "325 to 375 °C": "the cycles deposit an excess of the co-reactant's metal, with solid Al2O3 favoured; the co-reactant by itself, from the clean face, goes on depositing its own metal", "400 to 425 °C": "unlimited growth, off the film's composition, with solid C favoured; the co-reactant by itself, from the clean face, goes on depositing its own metal", "450 to 500 °C": "unlimited growth, off the film's composition, with solid AlN favoured; the co-reactant by itself, from the clean face, goes on depositing its own metal", "525 to 625 °C": "unlimited growth, off the film's composition, with solid C favoured; the co-reactant by itself, from the clean face, goes on depositing its own metal", "650 °C": "unlimited growth, off the film's composition; the co-reactant by itself, from the clean face, goes on depositing its own metal"}}, "one_simulated_cycle": {"about": "Cycle 100 of rev-vdW-DF2's simulation at 375 °C, on each nm². Only the largest amounts are given.", "doses": [{"dose": "Ru(Me-amd)2(CO)2", "gases_given_off_less_taken_up": {"CH3CHNCH3(g)": 0.31, "CO(g)": 0.22, "Ru(Me-amd)2(CO)2(g)": -0.17, "CH2NH(g)": 0.12, "C2H2(g)": 0.086, "NH3(g)": 0.055, "HCN(g)": 0.047}, "left_after_its_purge": {"Al*": 8.4, "Ru(CO)*": 4.4, "Ru(CO)2*": 0.47, "N*": 0.14}, "change_in_solids": {"Al(s)": -0.23, "RuAl6(s)": 0.037}}, {"dose": "Al(CH3CH(CH2)CH3)3", "gases_given_off_less_taken_up": {"CH3C(CH2)CH3(g)": 2300000, "H2(g)": 1100000, "Al(CH3CH(CH2)CH3)3(g)": -760000, "CH3CH(CH3)CH3(g)": 1000, "NH3(g)": 0.14, "CO(g)": 0.084, "H2O(g)": 0.024}, "left_after_its_purge": {"Al*": 8.5, "Ru(CO)*": 4.3, "Ru(CO)2*": 0.46}, "change_in_solids": {"Al(s)": 760000, "RuAl6(s)": 0.063}}]}, "simulated_window_up_to_400_°C": {"rev-vdW-DF2": "none", "r²SCAN+rVV10": "none", "optB88-vdW": "none", "RPBE": "none", "agreement": "No functional has one.", "rev-vdW-DF2, if every adsorbate crowds every other": "none", "rev-vdW-DF2, if the steps whose tops weren't found have no barrier": "none"}}